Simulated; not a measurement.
{"formula": "Li8SiO6", "space_group": "P6_3cm", "property": "Raman spectrum", "method": {"name": "harmonic modes at Γ, from force constants, Born charges and Raman tensors by perturbation theory in r²SCAN, with Placzek's formula for a powder's areas at 532 nm and 300 K, off resonance", "program": "The DFT code, with our own scripts for the modes, their symmetries and their areas", "known_error": "In our tests on 40 insulators, half of 110 measured Raman lines were met within 1.4%, and nine in ten within 7%; the line of largest area was the one that is measured strongest in 8 of 10 crystals (whose spectra we took from memory), and no efficiency was set against a measured one."}, "notes": ["Strongest means of largest area. Widths aren't calculated, and a narrow line may stand taller.", "Only a few kinds of bond are examined in naming a mode's motion, so it may also stretch others.", "Stability away from Γ wasn't calculated.", "The remaining notes are on the crystal's structure and ground state.", "The gap in r²SCAN is typically 20 to 30% too narrow, by our tests."], "values": {"lines_allowed_by_symmetry": 38, "strongest_line_cm-1": 809, "strongest_line_percent_of_area": 36, "strongest_line_efficiency_1e-9_per_cm_per_sr": 23, "total_efficiency_1e-9_per_cm_per_sr": 64, "lines": [{"frequency_cm-1": 143, "symmetry": "E2", "area_percent_of_strongest": 8, "kinetic_energy_and_motion": "O 61%, Si 26%; shifts SiO₄ groups"}, {"frequency_cm-1": 168, "symmetry": "E2", "area_percent_of_strongest": "<1", "kinetic_energy_and_motion": "O 51%, Li 48%"}, {"frequency_cm-1": 206, "symmetry": "E1", "area_percent_of_strongest": "<1", "kinetic_energy_and_motion": "O 65%, Li 27%"}, {"frequency_cm-1": 257, "symmetry": "E2", "area_percent_of_strongest": 9, "kinetic_energy_and_motion": "Li 65%, O 35%"}, {"frequency_cm-1": 262, "symmetry": "A1", "area_percent_of_strongest": 19, "kinetic_energy_and_motion": "Li 84%"}, {"frequency_cm-1": 291, "symmetry": "E1", "area_percent_of_strongest": 10, "kinetic_energy_and_motion": "Li 65%, O 35%"}, {"frequency_cm-1": 294, "symmetry": "E2", "area_percent_of_strongest": 1, "kinetic_energy_and_motion": "O 53%, Li 44%"}, {"frequency_cm-1": 307, "symmetry": "E1", "area_percent_of_strongest": 1, "kinetic_energy_and_motion": "O 53%, Li 39%"}, {"frequency_cm-1": 345, "symmetry": "A1", "area_percent_of_strongest": 13, "kinetic_energy_and_motion": "O 64%, Li 26%"}, {"frequency_cm-1": 371, "symmetry": "E1", "area_percent_of_strongest": 2, "kinetic_energy_and_motion": "Li 82%"}, {"frequency_cm-1": 375, "symmetry": "E2", "area_percent_of_strongest": "<1", "kinetic_energy_and_motion": "Li 50%, O 50%"}, {"frequency_cm-1": 391, "symmetry": "E1", "area_percent_of_strongest": "<1", "kinetic_energy_and_motion": "Li 72%, O 28%"}, {"frequency_cm-1": 416, "symmetry": "E2", "area_percent_of_strongest": "<1", "kinetic_energy_and_motion": "Li 79%, O 19%"}, {"frequency_cm-1": 421, "symmetry": "E1", "area_percent_of_strongest": 5, "kinetic_energy_and_motion": "Li 73%, O 27%"}, {"frequency_cm-1": 422, "symmetry": "E2", "area_percent_of_strongest": "<1", "kinetic_energy_and_motion": "Li 83%, O 15%"}, {"frequency_cm-1": 431, "symmetry": "E1", "area_percent_of_strongest": 4, "kinetic_energy_and_motion": "O 63%, Li 37%"}, {"frequency_cm-1": 444, "symmetry": "A1", "area_percent_of_strongest": 9, "kinetic_energy_and_motion": "Li 81%, O 15%"}, {"frequency_cm-1": 449, "symmetry": "E2", "area_percent_of_strongest": 1, "kinetic_energy_and_motion": "O 69%, Li 31%"}, {"frequency_cm-1": 472, "symmetry": "E2", "area_percent_of_strongest": 8, "kinetic_energy_and_motion": "O 54%, Li 40%"}, {"frequency_cm-1": 474, "symmetry": "E1", "area_percent_of_strongest": "<1", "kinetic_energy_and_motion": "Li 60%, O 38%"}, {"frequency_cm-1": 480, "symmetry": "E1", "area_percent_of_strongest": 6, "kinetic_energy_and_motion": "O 72%, Li 28%"}, {"frequency_cm-1": 484, "symmetry": "A1", "area_percent_of_strongest": 5, "kinetic_energy_and_motion": "Li 91%"}, {"frequency_cm-1": 489, "symmetry": "E2", "area_percent_of_strongest": 14, "kinetic_energy_and_motion": "Li 89%"}, {"frequency_cm-1": 500, "symmetry": "E1", "area_percent_of_strongest": 3, "kinetic_energy_and_motion": "Li 59%, O 41%"}, {"frequency_cm-1": 509, "symmetry": "E2", "area_percent_of_strongest": 2, "kinetic_energy_and_motion": "O 59%, Li 36%"}, {"frequency_cm-1": 511, "symmetry": "E2", "area_percent_of_strongest": 6, "kinetic_energy_and_motion": "Li 53%, O 41%"}, {"frequency_cm-1": 521, "symmetry": "A1", "area_percent_of_strongest": 1, "kinetic_energy_and_motion": "O 57%, Li 32%; bends SiO₄ groups"}, {"frequency_cm-1": 566, "symmetry": "E1", "area_percent_of_strongest": 2, "kinetic_energy_and_motion": "Li 53%, O 36%"}, {"frequency_cm-1": 571, "symmetry": "E2", "area_percent_of_strongest": 1, "kinetic_energy_and_motion": "Li 87%"}, {"frequency_cm-1": 579, "symmetry": "A1", "area_percent_of_strongest": 3, "kinetic_energy_and_motion": "Li 53%, O 41%"}, {"frequency_cm-1": 583, "symmetry": "E1", "area_percent_of_strongest": 1, "kinetic_energy_and_motion": "Li 82%"}, {"frequency_cm-1": 631, "symmetry": "E1", "area_percent_of_strongest": "<1", "kinetic_energy_and_motion": "Li 92%"}, {"frequency_cm-1": 656, "symmetry": "E2", "area_percent_of_strongest": "<1", "kinetic_energy_and_motion": "Li 81%, O 16%"}, {"frequency_cm-1": 657, "symmetry": "A1", "area_percent_of_strongest": 10, "kinetic_energy_and_motion": "Li 93%"}, {"frequency_cm-1": 809, "symmetry": "A1", "area_percent_of_strongest": 100, "kinetic_energy_and_motion": "O 81%; stretches Si–O"}, {"frequency_cm-1": 876, "symmetry": "A1", "area_percent_of_strongest": 18, "kinetic_energy_and_motion": "O 67%, Si 30%; stretches Si–O antisymmetrically"}, {"frequency_cm-1": 923, "symmetry": "E1", "area_percent_of_strongest": 2, "kinetic_energy_and_motion": "O 54%, Si 45%; stretches Si–O antisymmetrically"}, {"frequency_cm-1": 923, "symmetry": "E2", "area_percent_of_strongest": 10, "kinetic_energy_and_motion": "O 53%, Si 45%; stretches Si–O antisymmetrically"}], "optical_modes_by_where_symmetry_allows_them": {"Raman": "15E2", "Raman and infrared": "9A1 + 14E1", "neither Raman nor infrared": "5A2 + 5B1 + 10B2"}, "mean_electronic_permittivity": 2.62}, "structure": {"cell": {"a": 5.389, "c": 10.572}, "sites": [["Li", "4b", "1/3", "2/3", 0], ["Li", "6c", 0.3087, 0, 0.1416], ["Li", "6c", 0.3931, 0, 0.7822], ["Si", "2a", 0, 0, 0.4122], ["O", "2a", 0, 0, 0.2545], ["O", "4b", "1/3", "2/3", 0.1921], ["O", "6c", 0.2887, 0, 0.9587]], "relaxed_in": "r²SCAN", "starting_structure": "a measured one from the Crystallography Open Database"}, "ground_state": {"method": "r²SCAN", "program": "dft", "energy_above_hull_meV_per_atom": 0, "magnetic_order": "none"}, "notes_on_the_results": {"notes": ["In the vibration at 809 cm⁻¹, with the largest move of an atom taken as 0.1 Å, the first-order changes of length include +0.03 to +0.14 Å for Si–O (1.63 to 1.67 Å long, and changing most at 1.67) and −0.06 to +0.01 Å for Li–O (1.91 to 2.14 Å long, and changing most at 2.05).", "For the three strongest lines, the sites with at least 15% of the kinetic energy are: O1 (55%) and O3 (26%) in the A1 line at 809 cm⁻¹; Li3 (53%) and Li2 (16%) in the A1 line at 262 cm⁻¹; O3 (60%) and Si (30%) in the A1 line at 876 cm⁻¹. An element's sites are numbered in the structure's order.", "Polar modes are given at their transverse frequencies, with only the Raman area that is scattered within about 15 cm⁻¹ of those. Their longitudinal and oblique waves scatter at other frequencies, up to 991 cm⁻¹, and are left out of the lines, the total and the shares."]}, "run_times": {"this_property": ["r²SCAN DFPT Γ-point phonons, permittivity and Born charges with their ground state (30 atoms, 75 k-points, further k-points of its own for the field's response): 4.5 min on 4 vCPUs (Intel Xeon Platinum 8488C).", "r²SCAN DFPT Raman tensors and χ⁽²⁾ with their ground state (30 atoms, 18 k-points, 32-point k-mesh for the density and further k-points of its own for the field's response): 24 s on 16 vCPUs (AMD EPYC).", "Together these used 24 vCPU-minutes."]}}